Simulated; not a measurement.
{"formula": "WS2", "space_group": "P6_3/mmc", "property": "point defect", "of": {"defect": "C on S's site"}, "method": {"name": "r²SCAN+rVV10 supercell at one k-point, searched from several starting structures in PBEsol, corrected for its size, and set against HSE06's band edges, with the energies of the states that are stable or nearly so from a larger supercell of 114 atoms", "program": "VASP 6.6.1, with our DFT code for the band edges and the permittivity, and pydefect 0.10.1 for the correction", "known_error": "This sort of defect wasn't checked systematically, but donors' levels deeper than 0.1 eV were 0.4 eV from measured ones on average, and anion vacancies' 0.6 eV; formation energies were 0.5 eV off for Schottky and Frenkel pairs, nearly all in halides, and a like calculation of neutral oxygen vacancies was 0.8 eV off; those tests had no larger supercell."}, "notes": ["Charges from 0 to −2 were calculated, in a supercell of 54 atoms whose images lie 9.5 Å apart. There, at one mean-value k-point, away from Γ, VASP relaxed nine defect structures with PBEsol, and then, with r²SCAN+rVV10, the best at each charge that the defect held. A relaxation stops, often at its first step in the second functional, once it is predicted to gain under 4 meV more in the first or 8 meV in the second, and that gain is counted. One that runs out of steps may have up to 50 meV left. The size correction (after Kumagai and Oba) uses a static permittivity of 5.4 to 13.3 by axis.", "The remaining notes are on the crystal's structure and ground state.", "The gap in r²SCAN+rVV10 is typically 20 to 30% too narrow, by our tests."], "caution": "Some of these results are doubtful; see the notes after them.", "values": {"host_band_gap_eV": 1.58, "stable_charges": [0, -1], "further_charges_may_be_stable": true, "transition_levels": [{"charges": "0/-1", "above_valence_band_eV": 0.66, "below_conduction_band_eV": 0.92}], "formation_energy_with_fermi_level_at_valence_band_top_eV": {"0": 2.63, "-1": 3.29, "-2": 5.36}, "formation_energy_with_fermi_level_in_mid_gap_eV": 2.5, "growth_for_these_energies": {"favours_the_defect": "most", "chemical_potentials_from_elements_at_0_K_eV": {"C": 0.0, "S": -1.17}, "in_equilibrium_with": ["elemental C", "solid WC from the Materials Project"]}, "unpaired_electrons": {"0": 0, "-1": 1}, "capture_of_a_carrier": {"charge_before": 0, "captures": "electron", "zero_phonon_line_eV": 0.92, "relaxation_energy_eV": 0.07, "mean_phonon_energy_meV": null, "huang_rhys_factor": null, "classical_barrier_to_nonradiative_capture_eV": null, "emission_peak_if_radiative_eV": 0.85, "emission_width_at_300_K_eV": 0.15}}, "structure": {"cell": {"a": 3.17, "c": 12.492}, "sites": [["W", "2c", "1/3", "2/3", 0.25], ["S", "4f", "1/3", "2/3", 0.6249]], "relaxed_in": "r²SCAN+rVV10", "starting_structure": "a measured one from the Crystallography Open Database"}, "ground_state": {"method": "r²SCAN+rVV10", "program": "our DFT code", "energy_above_hull_meV_per_atom": 0, "magnetic_order": "none"}, "notes_on_the_results": {"notes": ["Aligned by the mean electrostatic potential, HSE06's valence-band top lies 0.23 eV below r²SCAN+rVV10's, and its conduction-band bottom 0.20 eV above r²SCAN+rVV10's, whose gap is 1.15 eV with the supercell's settings. These values leave out spin–orbit coupling, which narrows the ground state's gap by 0.05 eV. Unless it is said below, a deep level stays put while those edges move, so its depth changes by that edge's shift.", "With r²SCAN+rVV10, VASP also relaxed the states that are stable or nearly so in a larger supercell, of 114 atoms whose images lie 13.8 Å apart, and corrected them likewise. That changed their energies by +0.04 eV at 0 and −0.06 eV at −1. The results include those changes, while the structures, the relaxation that follows a capture and any other state's energy are the first cell's. Counting from the valence-band top, the first cell alone gave (0/−1) at 0.76 eV.", "At a charge of −1, with one unpaired electron and 47% of the atoms' spin on one C and one W, it has 3 W at 2.05 Å, where S had 3 W at 2.41 Å, and lies 0.5 Å off the site. At a charge of 0, it has 3 W at 2.01 to 2.04 Å, where S had 3 W at 2.41 Å, and lies 0.6 Å off the site.", "At a charge of 0 the defect can capture an electron from the conduction-band bottom, which frees 0.92 eV. The atoms then move, by 1.1 amu^½ Å in mass-weighted distance, and give 0.07 eV to phonons, so the emission peaks at 0.85 eV. They relax too little within the cell for the phonons' energy to be told from noise, but by a classical estimate the band is 0.15 eV wide at half its height at 300 K. As it came, that energy is 61 meV, for a Huang–Rhys factor of 1.2, which is only for information. The two states' parabolas cross 2.4 eV up, which is the classical barrier to capture without light. Any error in HSE06's gap passes into these energies. With so little relaxation the barrier can't be told from noise either. In our tests in GaN, this method's emission peaks were 0.15 to 0.9 eV too low.", "No run was made at a positive charge, since the search stops where PBEsol shows no level of the defect's own for more holes, so such a state isn't ruled out.", "At a charge of −2, where it isn't stable, the last carriers may be the band's own, which only so small a cell holds near the defect. Only the nearest neighbours are listed, so longer bonds may be left out.", "The functionals r²SCAN+rVV10, HSE06 and DD-RSH-CAM agree that this defect can turn negative (an acceptor level), and that it is stable at a charge of 0 and −1. A level counts here however deep it is, and needn't dope the crystal. Further charges may be stable in each. The one level that can be compared is (0/−1): r²SCAN+rVV10, HSE06 and DD-RSH-CAM put it 42%, 45% and 47% of the way up their gaps, and differ by 5% of the gap. These results aren't independent: each hybrid starts from r²SCAN+rVV10's structures and spins and tries no other charge, and r²SCAN+rVV10 takes HSE06's band edges.", "Across a series of dopants on S's site in this crystal, r²SCAN+rVV10 and HSE06 agree on the trend of the levels that both give as values. Among 6 dopants, 13 pairs of those levels have the same charges and lie at least 5% of the gap apart in some functional, and both put 13 of these pairs in the same order. That leaves out any level that one of them doesn't settle, on which they may agree less. On whether a dopant can turn positive, negative, both or neither anywhere in the gap, they agree for 9 of the 9 whose stable charges both give. DD-RSH-CAM has too few of those levels to be compared."]}, "run_times": {"this_property": ["Our DFT code, r²SCAN single point, 2 runs (6 atoms): 5 s (98 k-points) and 5 s (432 k-points) on 4 vCPUs (AMD EPYC).", "Our DFT code, r²SCAN single point with band energies, 4 runs (6 atoms): from 4 s (98 k-points, bands at 7 k-points) to 5 s (98 k-points, bands at 21 k-points) on 4 vCPUs (AMD EPYC), summing to 18 s.", "Our DFT code, HSE06 single point with band energies (6 atoms, 243 k-points, bands at 4 k-points): 33 s on 16 vCPUs (AMD EPYC).", "Our DFT code, r²SCAN DFPT Γ-point phonons, permittivity and Born charges with their ground state (6 atoms, 243 k-points, further k-points of its own for the field's response): 18 s on 16 vCPUs (AMD EPYC).", "pydefect, finite-size charge corrections, 9 runs: 2 to 3 s each on 4 vCPUs (AMD EPYC), summing to 19 s.", "Its runs, timed or not, include those on the perfect crystal, and any on an element, but not those behind its hull of competing phases."]}}